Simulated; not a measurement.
{"formula": "AgInTeSe", "space_group": "I2_12_12_1", "property": "band gap", "method": {"name": "HSE06, without phonons or spin–orbit coupling, but for the values that name the coupling", "program": "dft", "known_error": "In our tests on 80 compounds of Cu or Ag, HSE06 missed the measured gap by 0.35 eV on average, and was usually too narrow."}, "notes": ["The change that spin–orbit coupling makes to the gap is from HSE06 made self-consistent with it.", "The remaining notes are on the crystal's structure and ground state.", "The ground state's two gaps alone don't show whether spin–orbit coupling has inverted the bands."], "structure": {"cell": {"a": 6.239, "b": 6.37, "c": 12.242}, "sites": [["Ag", "4c", 0, 0.25, 0.1101], ["In", "4c", 0, 0.25, 0.6203], ["Te", "4a", 0.7618, 0, 0.25], ["Se", "4b", 0.25, 0.9871, 0]], "relaxed_in": "r²SCAN+rVV10", "starting_structure": "a calculated one from the Materials Project"}, "values": {"band_gap_eV": 0.95, "gap_type": "direct", "valence_top_at": "Γ", "conduction_bottom_at": "Γ", "least_direct_gap_eV": 0.95, "band_gap_with_spin_orbit_eV": 0.77, "least_direct_gap_with_spin_orbit_eV": 0.77}, "ground_state": {"method": "r²SCAN+rVV10", "program": "dft", "energy_above_hull_meV_per_atom": 11, "band_gap_eV": 0.46, "band_gap_with_spin_orbit_eV": 0.33, "magnetic_order": "none"}, "run_times": {"this_property": ["HSE06 single point with band energies, 2 runs (8 atoms, bands at 1 k-point): 26 s (48 k-points) and 32 s (75 k-points) on 16 vCPUs (AMD EPYC).", "HSE06 single point, 3 runs (8 atoms): from 26 s (48 k-points) to 1.7 min (75 k-points) on 16 vCPUs, summing to 3.2 min.", "HSE06 single point (8 atoms, 32 k-points): 13 s on 16 vCPUs (AMD EPYC).", "HSE06+SOC single point with band energies (8 atoms, 48 k-points, bands at 1 k-point): 1.8 min on 32 vCPUs (AMD EPYC).", "Together these used 2.1 vCPU-hours."]}}